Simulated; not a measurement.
{"formula": "LuNiBi", "space_group": "F-43m", "property": "spin–orbit splittings at the band edges", "method": {"name": "r²SCAN with spin–orbit coupling", "program": "dft", "known_error": "In our tests on 11 semiconductors with no atom heavier than tellurium, r²SCAN's split-off energies were typically 5% under the measured ones (in Carrier and Wei, arXiv:cond-mat/0403409), while its gaps are usually too narrow, and its spin splittings have had only one test against measurement (Sakano et al., arXiv:1205.3005)."}, "notes": ["The bands, and so the gap, were made self-consistent with spin–orbit coupling, with no atom moved.", "Coordinates of k are in the reciprocal axes of the conventional cell.", "The remaining notes are on the crystal's structure and ground state.", "Without spin–orbit coupling, the gap in r²SCAN of a compound of Pb, Bi or Po can be far wider than the real one, as it is in PbTe and Bi₂Te₃."], "structure": {"cell": {"a": 6.352}, "sites": [["Lu", "4a", 0, 0, 0], ["Ni", "4c", 0.25, 0.25, 0.25], ["Bi", "4b", 0.5, 0.5, 0.5]], "relaxed_in": "r²SCAN", "starting_structure": "a calculated one from the Materials Project"}, "values": {"r²SCAN_gap_without_the_coupling_eV": 0.21, "r²SCAN_gap_with_the_coupling_eV": 0.14, "valence_top_at": "Γ", "conduction_bottom_at": "near k = (0.97, 0.03, 0)", "valence_split_off_energy_eV": 0.43, "valence_spin_splitting_meV": 0, "conduction_spin_splitting_meV": 22, "conduction_spin_splitting_coefficient_α_eV_Å": 0.4}, "ground_state": {"method": "r²SCAN", "program": "dft", "energy_above_hull_meV_per_atom": 0, "magnetic_order": "none"}, "notes_on_the_results": {"notes": ["Without the coupling, the valence edge at Γ is a threefold level. With it, the edge there is fourfold, counting spins, and a twofold level lies 435 meV lower, which is the split-off energy.", "Without the coupling, the conduction edge isn't a threefold level that lies clear of the other bands, so it gets no split-off energy.", "Spins at the valence edge: the band's two branches lie within 1 meV of each other. At Γ the level is fourfold, or nearly, so no one linear coefficient describes it. In the directions that were tried, a step of 0.004 Å⁻¹ parts the two levels nearest the gap as an α of up to 0.09 eV Å would, which doesn't count.", "Spins at the conduction edge: the band's two branches lie 22 meV apart. The edge lies 0.039 Å⁻¹ from X, where time reversal makes them meet, and 4.4 meV lower than the band there. Near X they part by 2αk, with a linear coefficient α of 0.40 eV Å across [1 0 0] and next to nothing along it. The edge's offset is partly in a direction with less splitting, and parts the levels only as 0.027 Å⁻¹ would at the largest α. The spins turn the opposite way to k as k goes round the point, in Dresselhaus's pattern. Their component along any one axis makes up at most 50% of their squared length, with each direction of k weighted by its splitting squared. The points that are equivalent to it, or nearly, have other axes, and over them all the share is 33%. Rashba's pattern makes up 0% of the spins' squared length, with the same weights."]}, "run_times": {"this_property": ["r²SCAN+SOC single point with band energies (3 atoms, 6×6×6 k-mesh, with a search for the band edges over many further k-points): 14 s on 4 vCPUs (AMD EPYC)."]}}